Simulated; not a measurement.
{"formula": "ZnInPS", "space_group": "R3m", "property": "point defect", "of": {"defect": "interstitial H"}, "method": {"name": "HSE06 supercell at one k-point, with the atoms held where r²SCAN left them after a search in PBEsol, and corrected for its size", "program": "VASP 6.6.1, with our DFT code for the band gap and the permittivities, and pydefect 0.10.1 for the correction", "known_error": "Hydrogen's levels were 0.09 eV from measured ones on average in eight semiconductors."}, "notes": ["Charges from +1 to −1 were calculated, in a supercell of 48 atoms whose images lie 10.6 Å apart. There, at one mean-value k-point, away from Γ, VASP relaxed twelve defect structures with PBEsol, and then, with r²SCAN, the best at each charge that the defect held. A relaxation stops, often at its first step in the second functional, once it is predicted to gain under 4 meV more in the first or 8 meV in the second, and that gain is counted. One that runs out of steps may have up to 50 meV left. The size correction (after Kumagai and Oba) uses a static permittivity of 10.3 to 11.5 by axis.", "Only its likeliest places were calculated, so a lower one may have been missed. Only the nearest neighbours are listed, so longer bonds may be left out.", "The remaining notes are on the crystal's structure and ground state.", "The gap in r²SCAN is typically 20 to 30% too narrow, by our tests."], "values": {"host_band_gap_eV": 1.69, "stable_charges": [1, -1], "transition_levels": [{"charges": "+1/-1", "above_valence_band_eV": 1.21, "below_conduction_band_eV": 0.48}]}, "structure": {"cell": {"a": 4.033, "c": 19.538}, "sites": [["Zn", "3a", 0, 0, 0], ["In", "3a", 0, 0, 0.4977], ["P", "3a", 0, 0, 0.1196], ["S", "3a", 0, 0, 0.6279]], "relaxed_in": "r²SCAN", "starting_structure": "a calculated one from the Alexandria database"}, "ground_state": {"method": "r²SCAN", "program": "our DFT code", "energy_above_hull_meV_per_atom": 67, "magnetic_order": "none"}, "notes_on_the_results": {"notes": ["VASP then ran HSE06 on four of the defect's structures and on the perfect cell, with the atoms held. Those are the states that were stable in r²SCAN or might become so, and the hybrid hasn't tested any other charge. The valence-band top is the perfect cell's highest level, moved by r²SCAN's step from its k-point to the true top, and the gap of 1.7 eV is HSE06's by our DFT code.", "As the Fermi level rises through the gap, the defect's charge goes from +1 to −1. (+1/−1) lies 1.21 eV above the valence-band top and 0.48 eV below the conduction-band bottom. It takes more than one electron at once (negative U), and there the charge 0 lies 0.47 eV higher by a hydrogen-like estimate.", "Counting from the valence-band top, the study from r²SCAN's energies, in the same gap, has (+1/−1) at 1.09 eV.", "At a charge of +1, it has 1 S at 1.36 Å, and one Zn atom has moved 0.8 Å away from it. At a charge of −1, it has 1 Zn at 1.65 Å."]}, "run_times": {"this_property": ["Our DFT code, r²SCAN single point (4 atoms, 108 k-points): 3 s on 4 vCPUs (AMD EPYC).", "Our DFT code, HSE06 single point (4 atoms, 196 k-points): 11 s on 16 vCPUs (AMD EPYC).", "Our DFT code, r²SCAN single point with band energies (4 atoms, 196 k-points, bands at 4 k-points): 3 s on 4 vCPUs (AMD EPYC).", "Our DFT code, r²SCAN DFPT Γ-point phonons, permittivity and Born charges with their ground state (4 atoms, 256 k-points, 864-point k-mesh for the density and further k-points of its own for the field's response): 21 s on 16 vCPUs (AMD EPYC).", "pydefect, finite-size charge corrections, 17 runs: 2 to 3 s each on 4 vCPUs (AMD EPYC), summing to 43 s.", "Its runs, timed or not, include those on the perfect crystal, and the semilocal search for the defect's structures."]}}